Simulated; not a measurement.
{"formula": "ScHfRu2", "space_group": "P4/mmm", "property": "Bader charges", "method": {"name": "r²SCAN, with Bader's analysis of the density", "program": "our DFT code", "known_error": "In our tests on over 100 crystals, our DFT code's and VASP's mean charges of an element differed by 0.01 e in the median, and by about 0.3 e at most, in perchlorates, where our DFT code's match a calculation with all the electrons."}, "notes": ["A Bader charge is not an oxidation state: in a salt it's usually smaller, and in an alloy it also counts how the atoms share the space.", "Our own script averages the atoms' charges, and gives any maximum of the density on a bond between two like atoms of a non-metal or metalloid to those atoms.", "Electrons between the atoms, as in an electride, count as an atom's unless the density has a maximum there.", "The values leave out spin–orbit coupling."], "structure": {"cell": {"a": 4.538, "c": 3.207}, "sites": [["Sc", "1a", 0, 0, 0], ["Hf", "1c", 0.5, 0.5, 0], ["Ru", "2e", 0, 0.5, 0.5]], "relaxed_in": "r²SCAN", "starting_structure": "a calculated one from the Open Quantum Materials Database"}, "values": {"mean_charges_e": {"Sc": 1.52, "Hf": 1.49, "Ru": -1.51}, "mean_basin_volumes_Å3": {"Sc": 9.8, "Hf": 13.2, "Ru": 21.6}}, "ground_state": {"method": "r²SCAN", "program": "our DFT code", "energy_above_hull_meV_per_atom": 0, "magnetic_order": "none"}, "run_times": {"this_property": ["Our DFT code, r²SCAN single point with Bader charges (4 atoms, 3,146 k-points): 42 s on 4 vCPUs (Intel Xeon)."]}}